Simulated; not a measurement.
{"formula": "TaOF3", "space_group": "P4_2/mnm", "property": "Bader charges", "method": {"name": "r²SCAN+rVV10, with Bader's analysis of the density", "program": "our DFT code", "known_error": "In our tests on over 100 crystals, our DFT code's and VASP's mean charges of an element differed by 0.01 e in the median, and by about 0.3 e at most, in perchlorates, where our DFT code's match a calculation with all the electrons."}, "notes": ["Sites are numbered by element in the order of the structure's list, and are given only where an element's atoms differ by 0.05 e or more.", "A Bader charge is not an oxidation state: in a salt it's usually smaller, and in an alloy it also counts how the atoms share the space.", "Our own script averages the atoms' charges, and gives any maximum of the density on a bond between two like atoms of a non-metal or metalloid to those atoms.", "The values leave out spin–orbit coupling.", "The remaining notes are on the crystal's structure and ground state.", "In a wide-gap oxide of Ti, V, Nb, Ta, Mo or W, the gap in r²SCAN+rVV10 is typically 0 to 15% below the measured edge of absorption, by our tests."], "caution": "The crystal's structure or ground state is in some doubt; see the notes after the results.", "values": {"mean_charges_e": {"Ta": 3.18, "O": -1.18, "F": -0.67}, "charges_of_unlike_sites_e": {"F1": -0.75, "F2": -0.63}, "mean_basin_volumes_Å3": {"Ta": 9.1, "O": 14.2, "F": 14.2}}, "structure": {"cell": {"a": 8.335, "c": 3.795}, "sites": [["Ta", "4f", 0.1456, 0.1456, 0], ["O", "4g", 0.374, 0.626, 0], ["F", "4g", 0.1035, 0.8965, 0], ["F", "8i", 0.1242, 0.3653, 0]], "relaxed_in": "r²SCAN+rVV10", "starting_structure": "a calculated one from the Open Quantum Materials Database"}, "ground_state": {"method": "r²SCAN+rVV10", "program": "our DFT code", "energy_above_hull_meV_per_atom": 72, "magnetic_order": "none"}, "notes_on_the_results": {"notes": ["The remaining notes are on the crystal's structure and ground state.", "The crystal lies 72 meV per atom above another structure of this formula, one from OQMD in space group Cmcm."]}, "run_times": {"this_property": ["Our DFT code, r²SCAN+rVV10 single point with Bader charges (20 atoms, 160 k-points): 18 s on 4 vCPUs (AMD EPYC)."]}}